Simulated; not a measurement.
{"formula": "C14H12Br2N2Pb", "space_group": "C2/c", "property": "spin–orbit splittings at the band edges", "method": {"name": "r²SCAN with spin–orbit coupling", "program": "dft", "known_error": "In our tests on 11 semiconductors with no atom heavier than tellurium, r²SCAN's split-off energies were typically 5% under the measured ones (in Carrier and Wei, arXiv:cond-mat/0403409), while its gaps are usually too narrow, and its spin splittings have had only one test against measurement (Sakano et al., arXiv:1205.3005)."}, "notes": ["The bands, and so the gap, were made self-consistent with spin–orbit coupling, with no atom moved.", "The crystal has an inversion, which with time reversal keeps every level twofold, so no band's spins are split.", "Coordinates of k are in the reciprocal axes of the conventional cell.", "The remaining notes are on the crystal's structure and ground state.", "Without spin–orbit coupling, the gap in r²SCAN+rVV10 of a halide of Tl or Pb is typically about 10% too narrow."], "values": {"r²SCAN_gap_without_the_coupling_eV": 2.45, "r²SCAN_gap_with_the_coupling_eV": 2.39, "valence_top_at": "zone-boundary point k = (1, 0, 0)", "conduction_bottom_at": "near k = (0.65, 0, 0.17)", "valence_spin_splitting_meV": 0, "valence_spin_splitting_coefficient_α_eV_Å": 0, "conduction_spin_splitting_meV": 0, "conduction_spin_splitting_coefficient_α_eV_Å": 0}, "structure": {"cell": {"a": 18.431, "b": 11.809, "c": 7.31, "beta": 111.96}, "sites": [["N", "8f", 0.0743, 0.2886, 0.3972], ["H", "8f", 0.0653, 0.3234, 0.8829], ["H", "8f", 0.1588, 0.137, 0.7072], ["H", "8f", 0.178, 0.4288, 0.1065], ["H", "8f", 0.1772, 0.12, 0.4886], ["H", "8f", 0.2426, 0.3864, 0.7334], ["H", "8f", 0.2464, 0.191, 0.694], ["Pb", "4e", 0, 0.1024, 0.25], ["C", "8f", 0.036, 0.4024, 0.8228], ["C", "8f", 0.0383, 0.3883, 0.3268], ["C", "8f", 0.0743, 0.4937, 0.3995], ["C", "8f", 0.1455, 0.2887, 0.5381], ["C", "8f", 0.1492, 0.4916, 0.5489], ["C", "8f", 0.1842, 0.1779, 0.6105], ["C", "8f", 0.1846, 0.3901, 0.6186], ["Br", "8f", 0.0997, 0.106, 0.009]], "relaxed_in": "r²SCAN+rVV10", "starting_structure": "a measured one from the Crystallography Open Database"}, "ground_state": {"method": "r²SCAN+rVV10", "program": "dft", "energy_above_hull_meV_per_atom": 142, "magnetic_order": "none"}, "notes_on_the_results": {"notes": ["Without the coupling, neither edge is a threefold level that lies clear of the other bands, so no split-off energy is given."]}, "run_times": {"this_property": ["r²SCAN single point, 2 runs (62 atoms): 10 s (12 k-points) and 24 s (60 k-points) on 16 vCPUs (AMD EPYC).", "r²SCAN single point with band energies, 2 runs (62 atoms, 12 k-points): 9 s (bands at 5 k-points) and 22 s (bands at 51 k-points) on 16 vCPUs (AMD EPYC).", "r²SCAN+SOC single point with band energies (62 atoms, 12 k-points, with a search for the band edges over many further k-points): 41 s on 16 vCPUs (AMD EPYC).", "Together these used 28 vCPU-minutes."]}}